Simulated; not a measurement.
{"formula": "InTe", "space_group": "R-3m", "property": "self-trapping of a carrier as a small polaron", "of": {"carrier": "hole"}, "method": {"name": "r²SCAN+rVV10 supercell at one k-point, searched from several distortions in PBEsol, with the carrier's self-interaction avoided by taking its energy from an orbital of the distorted, neutral cell and its forces from a run with a twentieth of it", "program": "VASP 6.6.1, with our DFT code for the permittivities", "known_error": "In 34 cases in oxides and halides, of which only three were free holes, it agreed with measurement on whether a carrier traps itself."}, "notes": ["A starting distortion around a single atom was calculated for Te and In.", "The values leave out spin–orbit coupling.", "The remaining notes are on the crystal's structure and ground state.", "Without spin–orbit coupling, a narrow gap in r²SCAN+rVV10 of a compound of Sb, Te, Hg or Tl can be too wide as well as too narrow."], "values": {"trapping_energy_eV": 0.0}, "structure": {"cell": {"a": 4.317, "c": 26.71}, "sites": [["In", "6c", 0, 0, 0.052], ["Te", "6c", 0, 0, 0.2298]], "relaxed_in": "r²SCAN+rVV10", "starting_structure": "a calculated one from the Alexandria database"}, "ground_state": {"method": "r²SCAN+rVV10", "program": "our DFT code", "energy_above_hull_meV_per_atom": 0, "magnetic_order": "none"}, "notes_on_the_results": {"notes": ["The supercell has 48 atoms, and its images lie 12.7 Å apart. In that cell, at one mean-value k-point, away from Γ, VASP relaxed five starting distortions with PBEsol, in which none bound the hole, and then the likeliest of them with r²SCAN+rVV10. In r²SCAN+rVV10, at that k-point, the undistorted cell's highest filled orbital is 68% on Te and 32% on In, counting only what lies within spheres about the atoms.", "No self-trapped hole was found. From the likeliest starting structure it spread too far to count as localised in both functionals, even when the forces that it exerts on the atoms were artificially increased. So the trapping energy is given as 0. A large polaron, wider than the cell, isn't ruled out."]}, "run_times": {"this_property": ["Our DFT code, r²SCAN single point, 2 runs (4 atoms): 5 s (81 k-points) and 7 s (338 k-points) on 4 vCPUs (AMD EPYC).", "Our DFT code, r²SCAN single point with band energies, 2 runs (4 atoms, 196 k-points): 7 s (bands at 9 k-points) and 9 s (bands at 88 k-points) on 4 vCPUs (AMD EPYC).", "Our DFT code, r²SCAN DFPT Γ-point phonons, permittivity and Born charges with their ground state (4 atoms, 338 k-points, further k-points of its own for the field's response): 43 s on 16 vCPUs (AMD EPYC)."]}}